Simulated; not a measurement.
{"formula": "Cs3La2YTe6", "space_group": "C2/m", "property": "band gap", "method": {"name": "HSE06, without phonons or spin–orbit coupling, but for the values that name the coupling", "program": "dft", "known_error": "In our tests on 150 semiconductors to which it gave 1 to 4 eV, HSE06 missed the measured gap by 0.3 eV on average, and was up to about 1 eV too narrow in ionic ones."}, "notes": ["HSE06's band edges were sought on its k-mesh, at points where the ground state's bands lie at or near their edges, and where its own levels pointed to a narrower gap. So a place that symmetry doesn't fix is usually taken from those bands, and is only rough.", "The change that spin–orbit coupling makes to the gap is from HSE06 made self-consistent with it.", "In our tests on 16 gaps under 4 eV, HSE06 with the coupling was 0.2 eV narrower than measured on average, and it can be 1 eV narrower in an ionic crystal.", "Coordinates of k are in the reciprocal axes of the conventional cell."], "structure": {"cell": {"a": 8.061, "b": 13.962, "c": 9.256, "beta": 106.89}, "sites": [["Cs", "2a", 0, 0, 0], ["Cs", "4g", 0, 0.3296, 0], ["La", "4h", 0, 0.1663, 0.5], ["Y", "2d", 0, 0.5, 0.5], ["Te", "4i", 0.2437, 0, 0.6974], ["Te", "8j", 0.2263, 0.3388, 0.6956]], "relaxed_in": "r²SCAN+rVV10", "starting_structure": "a calculated one from the Alexandria database"}, "values": {"band_gap_eV": 2.13, "gap_type": "indirect", "valence_top_at": "Γ", "conduction_bottom_at": "zone-boundary point k = (0, 1, 0)", "least_direct_gap_eV": 2.55, "least_direct_gap_at": "near k = (0.5, 0.35, −0.46)", "band_gap_with_spin_orbit_eV": 1.83, "least_direct_gap_with_spin_orbit_eV": 2.42}, "ground_state": {"method": "r²SCAN+rVV10", "program": "dft", "energy_above_hull_meV_per_atom": 5, "band_gap_eV": 1.79, "band_gap_with_spin_orbit_eV": 1.53, "magnetic_order": "none"}, "run_times": {"this_property": ["HSE06 single point with band energies, 2 runs (12 atoms): 20 s (8 k-points, bands at 1 k-point) and 21 s (3×3×3 k-mesh, bands at 7 k-points) on 16 vCPUs.", "HSE06+SOC single point with band energies (12 atoms, 8 k-points, bands at 1 k-point): 65 s on 32 vCPUs (Intel Xeon).", "Together these used 46 vCPU-minutes."]}}